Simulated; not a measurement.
{"formula": "Cu2F5", "space_group": "C2/c", "property": "magnetic ground state among collinear orders", "method": {"name": "r²SCAN", "program": "dft", "known_error": "On insulators without a U in our tests, it told rightly whether a magnet has a net moment or is an antiferromagnet in 124 of 135, missed measured ordered moments by 0.4 μB on average, and gave an order to 9 of 22 that really have none. Its competing phases and elements may have used one too. Put on one zero, their energies agreed within 0.13 meV per atom in nine of ten, but about one magnetic run in fifty ended in another state."}, "notes": ["The moments are spins alone, and a site's is that within a sphere whose radius is about 0.4 of its atom's shortest bond.", "A label such as F1 counts that element's sites, in the structure's order."], "caution": "Some of these results are doubtful; see the notes after them.", "values": {"magnetic_order": "antiferromagnetic", "kind_of_order_is_decided_in_this_method": true, "net_moment_μB_per_formula_unit": 0.0, "site_moments_μB": {"Cu": [0.97, -0.97], "F1": [0.18, -0.18]}, "list_of_orders": [{"order": "the ground state's order (spins opposed in all of the Cu–Cu pairs at 3.18 Å, all at 3.50 Å, all at 3.54 Å and none at 3.59 Å)", "energy_meV_per_magnetic_atom": -67}, {"order": "parallel spins", "energy_meV_per_magnetic_atom": 0}, {"order": "spins opposed in all of the Cu–Cu pairs at 3.18 Å, none at 3.50 Å, none at 3.54 Å and none at 3.59 Å", "energy_meV_per_magnetic_atom": 7.1}, {"order": "spins opposed in none of the Cu–Cu pairs at 3.18 Å, all at 3.50 Å, all at 3.54 Å and all at 3.59 Å", "energy_meV_per_magnetic_atom": 40}]}, "structure": {"cell": {"a": 12.919, "b": 4.704, "c": 5.239, "beta": 103.03}, "sites": [["Cu", "8f", 0.1415, 0.247, 0.2843], ["F", "4e", 0, 0.1116, 0.25], ["F", "8f", 0.1089, 0.4272, 0.9606], ["F", "8f", 0.1974, 0.0714, 0.6209]], "relaxed_in": "r²SCAN", "starting_structure": "a calculated one from the Open Quantum Materials Database"}, "ground_state": {"method": "r²SCAN", "program": "dft", "energy_above_hull_meV_per_atom": 6}, "notes_on_the_results": {"notes": ["By their coarse meshes of k-points, the list's energies can be several meV off.", "Spins are opposed in all of the Cu–Cu pairs at 3.18 Å and in all at 3.50 Å. The spins form alternating (001) layers, 2.6 Å apart. The pairs that F bridges at over 140° are Cu–F–Cu at 3.54 Å (142°), all opposed; and Cu–F–Cu at 3.59 Å (141°), all parallel.", "This is the lowest state found from 19 collinear starts. The list's distances and energies, per Cu, are from rougher runs with fewer k-points, on one structure close to the final one. With the two compared states relaxed and with the full k-points, this state lies 43 meV per Cu below parallel spins. The list leaves out further states, from +46 up. In the list, the states at 0 and +40 are metals.", "Without a U, the gap in r²SCAN of a compound with moments on an open d shell can be several times too narrow."]}}